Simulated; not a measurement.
{"formula": "Zr3TlS", "space_group": "Cmcm", "property": "plasma frequency and Fermi velocity", "method": {"name": "r²SCAN", "program": "The DFT code and BoltzTraP2 26.3.1", "known_error": "In our tests on 28 metals, its plasma frequencies missed the measured ones by 13% in the median and were mostly too high, most of all in the magnets Fe and FeSn, at 1.7 and 2.6 times the measured."}, "notes": ["BoltzTraP2 interpolated the bands from 460 irreducible k-points. The sums over the Fermi surface are at 300 K, without spin–orbit coupling. The plasma frequency is Drude's, unscreened. All electrons are taken to have one mean free path λ, which isn't calculated. Correlations that make electrons heavier are left out."], "values": {"plasma_frequency_eV": 3.09, "rms_fermi_velocity_1e5_m_per_s": 3.5, "resistivity_times_mean_free_path_1e-16_ohm_m2": 18.9, "lowest_plasma_frequency_eV": 2.36, "highest_plasma_frequency_eV": 4.08, "resistivity_times_mean_free_path_along_best_axis_1e-16_ohm_m2": 11.7, "resistivity_times_mean_free_path_along_worst_axis_1e-16_ohm_m2": 28.0}, "structure": {"cell": {"a": 3.637, "b": 12.075, "c": 9.672}, "sites": [["Zr", "4c", 0, 0.0438, 0.25], ["Zr", "8f", 0, 0.36, 0.0502], ["Tl", "4c", 0, 0.7407, 0.25], ["S", "4a", 0, 0, 0]], "relaxed_in": "r²SCAN", "starting_structure": "a calculated one from the Alexandria database"}, "ground_state": {"method": "r²SCAN", "program": "dft", "energy_above_hull_meV_per_atom": 9, "magnetic_order": "none"}, "notes_on_the_results": {"notes": ["The plasma frequency is 4.08 eV along a, 2.56 along b and 2.36 along c, with a root mean square of 3.09. On their own k-mesh, these sums have 0.64 states per eV and atom at the Fermi level.", "The resistivity times λ is 11.7 × 10⁻¹⁶ Ω m² along a, 26.4 along b and 28.0 along c, with a harmonic mean of 18.9."]}, "run_times": {"this_property": ["r²SCAN single point with band energies, 5 runs (10 atoms, 216 k-points): from 9 s (bands at 88 k-points) to 19 s (bands at 320 k-points) on 16 vCPUs, summing to 63 s.", "BoltzTraP2, band interpolation and Boltzmann transport, 3 runs (10 atoms, 8 bands): from 3 s (460 irreducible k-points) to 5 s (171 irreducible k-points) on 4 vCPUs, summing to 12 s.", "Together these used 18 vCPU-minutes."]}}